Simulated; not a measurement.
{"formula": "TiCr2Pt9", "space_group": "P4/mmm", "property": "magnetic ground state among collinear orders", "method": {"name": "r²SCAN", "program": "dft", "known_error": "On metals of V to Ni other than oxides and halides in our tests, it told rightly whether a magnet has a net moment or is an antiferromagnet in 82 of 96, made strong magnets' net moments 14% too large on average, and gave moments to 13 of 22 that have no magnetic order. Its competing phases and elements may have used any of our builds. Put on one zero, their energies agreed within 0.13 meV per atom in nine of ten, but about one magnetic run in fifty ended in another state."}, "notes": ["The moments are spins alone, and a site's is that within a sphere whose radius is about 0.4 of its atom's shortest bond.", "A label such as Pt1 counts that element's sites, in the structure's order.", "The values with spin–orbit coupling rest on a further run, with no atom moved and the spins started along c. All the others leave it out.", "The polarisation is averaged over about 0.1 eV.", "Moments that are too large can reverse the polarisation's sign, as they do in iron.", "In our tests r²SCAN made most magnetic metals' net moments too large, a few by over half. A weak moment can be several times too large, and even a large one may not be real."], "caution": "Some of these results are doubtful; see the notes after them.", "values": {"magnetic_order": "ferromagnetic", "kind_of_order_is_decided_in_this_method": false, "net_moment_μB_per_formula_unit": 6.05, "magnetisation_T": 0.39, "site_moments_μB": {"Cr": 3.17, "Pt1": -0.07, "Pt2": -0.07, "Pt3": -0.06, "Pt4": -0.04}, "spin_polarisation_at_fermi_level_percent": 44, "with_spin_orbit": {"sizes_of_spin_moments_μB": {"Cr": 3.18}, "net_spin_moment_μB_per_formula_unit": 6.08}, "without_it_on_the_same_k_points": {"sizes_of_spin_moments_μB": {"Cr": 3.17}, "net_spin_moment_μB_per_formula_unit": 6.0}, "list_of_orders": [{"order": "parallel spins", "energy_meV_per_magnetic_atom": 0}, {"order": "spins opposed in none of the Cr–Cr pairs at 3.79 Å, none at 3.91 Å and all at 7.93 Å", "energy_meV_per_magnetic_atom": 3.1}, {"order": "spins opposed in none of the Cr–Cr pairs at 3.79 Å, 1/4 at 3.91 Å and none at 7.93 Å", "energy_meV_per_magnetic_atom": 46}, {"order": "spins opposed in all of the Cr–Cr pairs at 3.79 Å, all at 3.91 Å and all at 7.93 Å", "energy_meV_per_magnetic_atom": 76}]}, "structure": {"cell": {"a": 3.905, "c": 11.729}, "sites": [["Ti", "1a", 0, 0, 0], ["Cr", "2g", 0, 0, 0.3382], ["Pt", "1c", 0.5, 0.5, 0], ["Pt", "2e", 0, 0.5, 0.5], ["Pt", "2h", 0.5, 0.5, 0.3319], ["Pt", "4i", 0, 0.5, 0.1645]], "relaxed_in": "r²SCAN", "starting_structure": "a calculated one from the Alexandria database"}, "ground_state": {"method": "r²SCAN", "program": "dft", "energy_above_hull_meV_per_atom": 0}, "notes_on_the_results": {"notes": ["By their coarse meshes of k-points, the list's energies can be several meV off.", "The magnetic order is undecided, since the lowest states are too close to rank with confidence. One of them has opposed spins and no net moment, and the values are for another.", "This is the lowest state found from 13 collinear starts. The list's distances and energies, per Cr, are from rougher runs with fewer k-points, on the structure relaxed from parallel spins. With the full k-points, and relaxed only where that promised a gain, the best other state lies 3.3 meV per Cr higher. The list leaves out further states, from +90 up."]}}